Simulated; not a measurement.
{"formula": "La2CoAuN", "space_group": "P4/mmm", "property": "relaxed structure and formation energy", "method": {"name": "r²SCAN", "program": "dft", "known_error": "On magnetic metals in our tests, it missed measured formation enthalpies by 0.08 eV per atom and volumes by 2% on average. Its competing phases and elements may have used any of our builds. Put on one zero, their energies agreed within 0.13 meV per atom in nine of ten, but about one magnetic run in fifty ended in another state."}, "notes": ["A learned potential took the relaxation's first steps, and DFT finished it. No distortion of lower symmetry was looked for, except any that an order of spins or orbitals brings, so the crystal may be unstable against one.", "The values with spin–orbit coupling rest on a further run, with no atom moved and the spins started along c. All the others leave it out.", "The hull is built from a list of measured and predicted phases of these elements, in the same method. Most of those were relaxed by a learned potential and then loosely by DFT, which in a few left the potential's cell as it was.", "In our tests the cohesive energies of 22 transition metals missed by 0.4 eV per atom on average, and a compound carries its elements' errors in proportion.", "The states at the Fermi level are averaged over about 0.1 eV.", "Our list of phases has no other structure of this formula, so none was compared.", "r²SCAN can give a metal moments that are too large, or that the real one lacks, and can choose the wrong order.", "r²SCAN puts the magnetic metals Cr, Fe and Co too low in energy beside many of their compounds, so this crystal's energy above the hull may be too high."], "structure": {"cell": {"a": 5.272, "c": 3.682}, "sites": [["La", "2e", 0, 0.5, 0.5], ["Co", "1a", 0, 0, 0], ["Au", "1c", 0.5, 0.5, 0], ["N", "1b", 0, 0, 0.5]], "relaxed_in": "r²SCAN", "before_relaxation": {"source": "a calculated one from the Alexandria database", "space_group": "P4/mmm", "cell": {"a": 5.307, "c": 3.639}, "sites": [["La", "2e", 0, 0.5, 0.5], ["Co", "1a", 0, 0, 0], ["Au", "1c", 0.5, 0.5, 0], ["N", "1b", 0, 0, 0.5]]}}, "values": {"formation_energy_eV_per_atom": -0.863, "energy_above_hull_meV_per_atom": 109, "cohesive_energy_eV_per_atom": 5.02, "band_gap_eV": 0.0, "states_at_fermi_level_per_eV_per_atom": 0.54, "unenhanced_sommerfeld_coefficient_mJ_per_K2_per_mol_of_atoms": 1.28, "density_g_per_cm3": 8.88, "volume_Å3_per_atom": 20.47, "magnetic_order": "antiferromagnetic", "kind_of_order_is_decided_in_this_method": true, "net_moment_μB_per_formula_unit": 0.0, "formation_energy_with_spin_orbit_eV_per_atom": -0.871, "band_gap_with_spin_orbit_eV": 0.0, "states_at_fermi_level_with_spin_orbit_per_eV_per_atom": 0.56, "dimensions_of_bonding": 3, "is_polar": false, "nearest_neighbours_Å": {"Co–N": 1.84, "La–N": 2.64, "La–Au": 3.22}, "neighbours": {"La": "2 N at 2.64 Å (180° apart), 4 Co at 3.22 Å, 4 Au at 3.22 Å and 6 La (2 at 3.68 and 4 at 3.73 Å)", "Co": "2 N at 1.84 Å (180° apart) and 8 La at 3.22 Å", "Au": "8 La at 3.22 Å", "N": "2 Co at 1.84 Å (180° apart) and 4 La at 2.64 Å [NCo₂La₄ octahedron]"}, "shortest_distances_of_other_pairs_Å": {"Co–Co": 3.68, "Au–Au": 3.68, "Co–Au": 3.73}, "lowest_mixture_of_other_formulas": [{"formula": "LaAu", "space_group": "Cmcm", "share_of_atoms": 0.4, "formation_energy_eV_per_atom": -0.9, "structure_is_from": "the Materials Project"}, {"formula": "LaN", "space_group": "I4mm", "share_of_atoms": 0.4, "formation_energy_eV_per_atom": -1.531, "structure_is_from": "our own calculations"}, {"formula": "Co", "share_of_atoms": 0.2}], "energy_above_that_mixture_meV_per_atom": 109}, "notes_on_the_results": {"notes": ["The formation energy is relative to double hcp La, ferromagnetic fcc Co (lower in r²SCAN than its usual form), fcc Au and N₂ molecules.", "The LaN in the mixture lies 12 meV per atom below a measured form, which is in space group Fm-3m (COD 1537959)."]}, "run_times": {"relaxation_and_ground_state": ["The learned potential PET-OMat, first guess at the structure, which DFT may not use (5 atoms): 10 s on 4 vCPUs (AMD EPYC).", "r²SCAN single point, 13 runs: from 6 s (5 atoms, 300 k-points, light settings) to 24 s (5 atoms, 882 k-points, spin-polarised) on 4 vCPUs, summing to 3.0 min.", "r²SCAN single point, 4 runs (spin-polarised): from 13 s (20 atoms, 100 k-points, light settings) to 20 s (10 atoms, 420 k-points) on 16 vCPUs (AMD EPYC), summing to 66 s.", "r²SCAN relaxation (5 atoms, 350 k-points, spin-polarised, 5 steps): 21 s on 4 vCPUs (AMD EPYC).", "r²SCAN relaxation, 2 runs (10 atoms, 192 k-points, spin-polarised, 5 steps): 16 to 18 s each on 16 vCPUs (AMD EPYC).", "r²SCAN single point with band energies (10 atoms, 420 k-points, bands at 203 k-points, spin-polarised): 32 s on 16 vCPUs (AMD EPYC).", "r²SCAN single point with density of states (10 atoms, 96 k-points, 768-point k-mesh for the density of states, spin-polarised): 19 s on 16 vCPUs (AMD EPYC).", "r²SCAN+SOC single point with density of states (10 atoms, 96 k-points, 768-point k-mesh for the density of states): 74 s on 16 vCPUs (AMD EPYC).", "Together these used 74 vCPU-minutes."]}}